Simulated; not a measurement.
{"formula": "KAgTeBr6", "space_group": "P312", "property": "relaxed structure and formation energy", "method": {"name": "r²SCAN+rVV10", "program": "dft"}, "notes": ["A learned potential took the relaxation's first steps, and DFT finished it. No distortion of lower symmetry was looked for, except any that an order of spins or orbitals brings, so the crystal may be unstable against one.", "The values with spin–orbit coupling rest on a further run, with no atom moved. All the others leave it out.", "The hull is built from a list of measured and predicted phases of these elements, in the same method. Most of those were relaxed by a learned potential and then loosely by DFT, which in a few left the potential's cell as it was.", "In our tests the cohesive energies of 22 transition metals missed by 0.4 eV per atom on average, and a compound carries its elements' errors in proportion.", "The formation energy is relative to bcc K, fcc Ag, trigonal Te and solid Br₂.", "Our list of phases has no other structure of this formula, so none was compared.", "r²SCAN+rVV10 puts Cu's and Ag's filled d levels too high, so such a compound's gap is typically 1 to 2 eV too narrow, and can close.", "With spin–orbit coupling a gap in r²SCAN+rVV10 is usually too narrow, so it needn't be nearer the real one than the gap without."], "values": {"formation_energy_eV_per_atom": -0.738, "energy_above_hull_meV_per_atom": 47, "cohesive_energy_eV_per_atom": 2.46, "band_gap_eV": 2.06, "gap_is_direct": false, "least_direct_gap_eV": 2.07, "density_g_per_cm3": 4.07, "volume_Å3_per_atom": 34.2, "magnetic_order": "none", "formation_energy_with_spin_orbit_eV_per_atom": -0.73, "band_gap_with_spin_orbit_eV": 1.76, "least_direct_gap_with_spin_orbit_eV": 1.76, "dimensions_of_bonding": 3, "is_polar": false, "nearest_neighbours_Å": {"Te–Br": 2.73, "Ag–Br": 2.85, "K–Br": 3.23}, "neighbours": {"K": "6 Br at 3.23 Å [KBr₆ octahedron]", "Ag": "6 Br at 2.85 Å [AgBr₆ octahedron, angles 81 to 96°]", "Te": "6 Br at 2.73 Å [TeBr₆ octahedron, angles 85 to 96°]", "Br": "1 Te at 2.73 Å, 1 Ag at 2.85 Å (Te–Br–Ag 97°) and 1 K at 3.23 Å"}, "lowest_mixture_of_other_formulas": [{"formula": "K2TeBr6", "space_group": "P2_1/c", "share_of_atoms": 0.5, "formation_energy_eV_per_atom": -1.154, "structure_is_from": "the Materials Project"}, {"formula": "TeBr4", "space_group": "C2/c", "share_of_atoms": 0.278, "formation_energy_eV_per_atom": -0.4, "structure_is_from": "the Materials Project"}, {"formula": "AgBr", "space_group": "Fm-3m", "share_of_atoms": 0.222, "formation_energy_eV_per_atom": -0.436, "structure_is_from": "the Materials Project"}], "energy_above_that_mixture_meV_per_atom": 47}, "structure": {"cell": {"a": 7.235, "c": 6.789}, "sites": [["K", "1a", 0, 0, 0], ["Ag", "1d", "1/3", "2/3", 0.5], ["Te", "1f", "2/3", "1/3", 0.5], ["Br", "6l", 0.3753, 0.0126, 0.7328]], "relaxed_in": "r²SCAN+rVV10", "before_relaxation": {"source": "a calculated one from the Alexandria database", "space_group": "C2", "cell": {"a": 7.339, "b": 12.887, "c": 7.151, "beta": 90.94}, "sites": [["K", "2a", 0, 0, 0], ["Ag", "2b", 0, 0.3346, 0.5], ["Te", "2b", 0, 0.6675, 0.5], ["Br", "4c", 0.1319, 0.511, 0.2815], ["Br", "4c", 0.1756, 0.8124, 0.2814], ["Br", "4c", 0.1962, 0.1833, 0.2724]]}}, "notes_on_the_results": {"notes": ["The crystal's relaxation began in space group C2 with 9 atoms in the primitive cell, and ended within 0.03 Å of the higher symmetry of space group P312.", "Through its 6 Br, Ag shares edges with 3 Te. Through its 6 Br, Te shares edges with 3 Ag. That count leaves out K.", "No moments survive from a start with parallel spins.", "The band gap is indirect, from a point near k = (0, 0, 0.4) to a point near k = (0.33, 0.33, 0.23). The least direct gap lies at a point near k = (0.33, 0.33, 0.2). Here k is in the reciprocal axes of the conventional cell."], "on_the_method": {"known_error": "On compounds with a large volume per atom in our tests, it missed measured formation enthalpies by 0.06 eV per atom and volumes by 1.7% on average. Its competing phases and elements may have used any of our builds. Put on one zero, their energies agreed within 0.13 meV per atom in nine of ten, but about one magnetic run in fifty ended in another state."}}, "run_times": {"relaxation_and_ground_state": ["The learned potential PET-MAD, first guess at the structure, which DFT may not use (9 atoms): 13 s on 4 vCPUs (AMD EPYC).", "r²SCAN+rVV10 single point, 2 runs (9 atoms): 5 s (3×3×3 k-mesh) and 22 s (32 k-points, spin-polarised) on 4 vCPUs.", "r²SCAN+rVV10 relaxation, 2 runs (9 atoms): 5 s (120 k-points, 2 steps) and 18 s (32 k-points, 9 steps) on 16 vCPUs.", "r²SCAN+rVV10 single point with band energies (9 atoms, 32 k-points, bands at 77 k-points): 5 s on 16 vCPUs (AMD EPYC).", "r²SCAN+rVV10 single point with band energies (9 atoms, 32 k-points, bands at 40 k-points): 29 s on 4 vCPUs (Intel Xeon).", "r²SCAN+rVV10+SOC single point with band energies, 2 runs (9 atoms, 3×3×3 k-mesh): 6 s (bands at 12 k-points) and 15 s (with a search for the band edges over many further k-points) on 16 vCPUs.", "Together these used 18 vCPU-minutes."]}}